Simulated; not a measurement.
{"formula": "Ti3NbN4", "space_group": "Pm-3m", "property": "lattice thermal conductivity", "of": {"temperature_K": 300}, "method": {"name": "the phonons' Boltzmann equation with three-phonon, four-phonon and isotope scattering but none by electrons, and wave-like tunnelling between branches, on forces from r²SCAN", "program": "The DFT code, phono3py 4.13 and FourPhonon 1.3, with our own scripts for the force constants", "known_error": "In our test on six metals, against the lattice's part in published calculations that have the electrons' scattering, three came within 15% and three were about 2 to 4 times too high, and four carbides and nitrides that we checked for their high values were 4 to 9 times too high."}, "notes": ["The conductivity is the ordered model's. Scattering by disorder is left out, so the disordered alloy's may be several times lower, above all where it mixes unlike masses.", "The conductivity is a mean over directions, for the perfect lattice as it is at 0 K, whether or not that survives to this temperature.", "The force constants were fitted to the forces in 62 randomly displaced supercells, without the long-range forces of Born charges, which need a gap.", "In r²SCAN the crystal has no gap, or one of under 0.1 eV. Heat that electrons carry, which is most of a good metal's, is left out, and so is their scattering of phonons. In our test, InAs, InSb and black phosphorus, whose calculated gaps are under 0.1 eV, came within 13% of their measured conductivities. Cu, TiC and θ-TaN came within 15% of the lattice's part in published calculations that have that scattering, but W was 4 times as high. Al was about 2 to 3.5 times as high as published even without it. TiN, HfN, TaC and NbC, which were checked for their high values, were 4 to 9 times as high as published lattice parts.", "The strongest bonds set the cubic forces' share, which says little of a loosely held atom.", "The carriers' medians are weighted by the heat that each mode carries, and that of the free path needn't be the product of the other two. These medians follow whichever modes still carry the heat, so more scattering can raise them.", "Branches are counted from the lowest at each wavevector.", "The phonons' mesh has 1,331 wavevectors, and a listed mode's share of the heat is that of all its equivalent wavevectors together. The modes nearest Γ also stand for the longer waves that the mesh misses, so their shares, and those of the lowest frequencies, depend on the mesh. The four-phonon rates are sampled at random, so the lifetime and share of a mode that is scattered mostly that way can be far off.", "Tunnelling between branches is in the conductivity, and is left out of the shares of the heat and of the medians. Tunnelling isn't calculated again for any figure in grains, with one isotope or without four-phonon scattering.", "The grains' walls are taken to scatter every phonon.", "The heat capacity and the diffusivity too are the vibrations' alone.", "The supercells' electrons are smeared by 0.2 eV, which weakens any anomaly that comes from the Fermi surface.", "Wavevectors q are in the reciprocal axes of the conventional cell."], "caution": "Some of these results are doubtful; see the notes after them.", "values": {"conductivity_W_per_m_K": 40, "isotopically_pure_conductivity_W_per_m_K": 43, "conductivity_in_100_nm_grains_W_per_m_K": 18, "lattice_thermal_diffusivity_mm2_per_s": 12, "isochoric_heat_capacity_MJ_per_m3_K": 3.2, "heat_carriers": {"median_free_path_nm": 150, "median_speed_km_per_s": 4.2, "median_lifetime_ps": 39, "percent_of_heat_capacity_that_carries_half_the_heat": 1.1}, "frequency_below_which_heat_is_carried_cm-1": {"50%": 129, "90%": 216}, "percent_of_heat_by_frequency_cm-1": {"0 to 50": 11, "50 to 75": 4, "75 to 100": 11, "100 to 125": 19, "125 to 150": 24, "150 to 175": 8, "175 to 200": 7, "200 to 225": 8, "225 to 250": 2, "over 250": 5}, "percent_of_heat_by_branch": {"1": 37, "2": 17, "3": 20, "4": 5, "5": 3, "6": 3, "7 to 24": 15}, "modes_that_carry_the_most_heat": [{"branch": 3, "at": "q = (1/11, 1/11, 1/11)", "equivalent_wavevectors": 8, "frequency_cm-1": 107, "speed_km_per_s": 8.4, "lifetime_ps": 93, "percent_of_heat": 7.4}, {"branch": 1, "at": "q = (1/11, 1/11, 0)", "equivalent_wavevectors": 12, "frequency_cm-1": 49, "speed_km_per_s": 4.8, "lifetime_ps": 120, "percent_of_heat": 5.1}, {"branch": 1, "at": "q = (2/11, 1/11, 0)", "equivalent_wavevectors": 24, "frequency_cm-1": 77, "speed_km_per_s": 4.6, "lifetime_ps": 73, "percent_of_heat": 4.6}, {"branch": 3, "at": "q = (2/11, 1/11, 1/11)", "equivalent_wavevectors": 24, "frequency_cm-1": 147, "speed_km_per_s": 5.5, "lifetime_ps": 47, "percent_of_heat": 4.0}, {"branch": 1, "at": "q = (3/11, 1/11, 0)", "equivalent_wavevectors": 24, "frequency_cm-1": 106, "speed_km_per_s": 4.2, "lifetime_ps": 69, "percent_of_heat": 3.3}, {"branch": 2, "at": "q = (1/11, 0, 0)", "equivalent_wavevectors": 6, "frequency_cm-1": 35, "speed_km_per_s": 4.9, "lifetime_ps": 120, "percent_of_heat": 3.2}, {"branch": 1, "at": "q = (1/11, 0, 0)", "equivalent_wavevectors": 6, "frequency_cm-1": 35, "speed_km_per_s": 4.9, "lifetime_ps": 120, "percent_of_heat": 3.2}, {"branch": 3, "at": "q = (1/11, 1/11, 0)", "equivalent_wavevectors": 12, "frequency_cm-1": 90, "speed_km_per_s": 8.7, "lifetime_ps": 21, "percent_of_heat": 3.0}], "heat_capacity_weighted_anharmonic_linewidth_percent_of_frequency": 0.83, "cubic_forces_at_classical_thermal_displacements_percent_of_harmonic": 13, "four_phonon_percent_of_heat_carrying_phonons_scattering": 33, "tunnelling_percent_of_conductivity": 2}, "structure": {"cell": {"a": 4.285}, "sites": [["Ti", "3c", 0, 0.5, 0.5], ["Nb", "1a", 0, 0, 0], ["N", "1b", 0.5, 0.5, 0.5], ["N", "3d", 0.5, 0, 0]], "relaxed_in": "r²SCAN", "starting_structure": "an ordered model of a disordered alloy, made by putting other elements into a structure from the Materials Project or the Crystallography Open Database and relaxing it with the learned potential PET-OMat"}, "ground_state": {"method": "r²SCAN", "program": "dft", "energy_above_hull_meV_per_atom": 61, "magnetic_order": "none"}, "notes_on_the_results": {"notes": ["Its phonons live so long that scattering by electrons, which is left out, may well dominate. So the conductivity may be several times too high, and fall too fast with temperature.", "The conductivity would be 115% higher without four-phonon scattering, and unchanged in the relaxation-time approximation. The rise without four-phonon scattering is more than those collisions' share suggests, partly since it rests on modes with little other scattering, which are sampled coarsely.", "Our own correction for the longest sound waves, which phono3py's mesh samples poorly, gives 9% of the conductivity.", "A separate calculation of its harmonic spectrum, by frozen waves, found no imaginary mode at its own wavevectors."]}, "run_times": {"this_property": ["Drawing of randomly displaced supercells: 2 s on 4 vCPUs (Intel Xeon).", "r²SCAN single point, 66 runs: from 9 s (24 atoms, 72 k-points) to 61 s (40 atoms, 128 k-points) on 16 vCPUs, summing to 38 min.", "phono3py and FourPhonon, phonon Boltzmann transport with three-phonon scattering and randomly sampled four-phonon processes, after a fit of force constants to given forces (8 atoms, 1,331 three-phonon q-points): 51 s on 16 vCPUs (AMD EPYC).", "Together these used 10 vCPU-hours."]}}